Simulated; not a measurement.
{"formula": "La3Ir7Ga2", "space_group": "R-3m", "property": "Mössbauer parameters", "of": {"nucleus": "193Ir"}, "method": {"name": "r²SCAN", "program": "dft", "known_error": "These runs use's own PAW data, which differ from the ground state's."}, "notes": ["Spin–orbit coupling is left out, which can move the gradients at and beside Ir. In our tests it moved some heavy elements' by next to nothing, and Bi's in Bi₂Se₃ by over half."], "values": {"sites": {"Ir1": {"isomer_shift_mm_per_s": 1.2, "quadrupole_splitting_mm_per_s": -3.09, "Vzz_1e21_V_per_m2": -20.0, "asymmetry": 0, "Vzz_axis": "along c"}, "Ir2": {"isomer_shift_mm_per_s": 0.54, "quadrupole_splitting_mm_per_s": -3.26, "Vzz_1e21_V_per_m2": -21.1, "asymmetry": 0.16, "Vzz_axis": "at 55° to its shortest bond (to Ga)"}}, "mean_isomer_shift_mm_per_s": 0.64}, "structure": {"cell": {"a": 5.549, "c": 24.749}, "sites": [["La", "3a", 0, 0, 0], ["La", "6c", 0, 0, 0.1406], ["Ir", "3b", 0, 0, 0.5], ["Ir", "18h", 0.1646, 0.8354, 0.2527], ["Ga", "6c", 0, 0, 0.3353]], "relaxed_in": "r²SCAN", "starting_structure": "a calculated one from the Alexandria database"}, "ground_state": {"method": "r²SCAN", "program": "dft", "energy_above_hull_meV_per_atom": 0, "magnetic_order": "none"}, "notes_on_the_results": {"notes": ["The parameters are for atoms at rest. Velocities are for the γ ray of 73 keV. The splitting has the sign of eQVzz, for the ground level's tabulated quadrupole moment Q of +751 mb (Stone, IAEA, INDC(NDS)-0833, 2021). A site's number counts its element's sites in the structure's order.", "By Löwdin's projections in the DFT code, Ir1's d orbitals hold 7.85 electrons, and dxy + dx²−y² − (dxz + dyz)/2 − dz² is +0.26, with z along the axis of Vzz; Ir2's d orbitals hold 8.01 electrons, and dxy + dx²−y² − (dxz + dyz)/2 − dz² is +0.22, with z along the axis of Vzz. These counts move charge from anions to cations, so they compare only between sites with like neighbours, and to about 0.03 electron. A positive imbalance makes Vzz more positive, but uneven p orbitals, which aren't counted, often outweigh it.", "The isomer shift is against Ir metal, from the density at the nucleus by a straight line that is fitted to the measured shifts of 7 sites. So few sites make the known error itself unsure, and five of them are complex ions, which we calculated in salts of our own choice."]}, "run_times": {"this_property": ["r²SCAN single point with electric field gradients (12 atoms, 864 k-points): 1.9 min on 4 vCPUs (Intel Xeon).", "r²SCAN single point with electric field gradients on a coarser k-mesh as a check (12 atoms, 450 k-points): 62 s on 4 vCPUs (Intel Xeon).", "r²SCAN single point (12 atoms, 450 k-points): 40 s on 4 vCPUs (AMD EPYC).", "Together these used 14 vCPU-minutes."]}}